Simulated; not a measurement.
{"formula": "GaBO3", "space_group": "R-3c", "property": "the gap's shift by zero-point motion and by warming, and its slope", "method": {"name": "the gap with temperature, starting from the crystal as relaxed in r²SCAN", "program": "VASP 6.6.1; our DFT code; the learned potential PET-OMAD; the learned potential PET-MAD", "settings": {"functional": "r2SCAN"}, "run_in": "r²SCAN", "by_quantity": ["band gap: r²SCAN's gap plus its shift to 300 K, by r²SCAN's harmonic phonons, and in part a learned potential's expansion of a structure that it relaxed and DFT didn't", "slope of the gap with temperature, zero-point shift of the gap: r²SCAN's harmonic phonons, and in part a learned potential's expansion of a structure that it relaxed and DFT didn't"], "in_general": "Second-order perturbation theory (Allen, Heine and Cardona, non-adiabatic) shifts the ground state's band edges by PBEsol's or r²SCAN's harmonic phonons, corrected for long polar waves. Thermal expansion comes from a learned potential, which relaxes the crystal itself, and its effect from the ground state's method. Anharmonicity, spin–orbit coupling and excitons are omitted. PBE's zero-point shifts mostly lie within 25% of measured ones (Miglio and others, 2020), and slopes are usually too gentle. A run that names no functional takes r²SCAN where the tool allows that for the crystal, and otherwise PBEsol. In our tests on 15 crystals, r²SCAN's zero-point shifts were 40% over measured ones at the median. PBEsol's shifts are ABINIT's or Quantum ESPRESSO 7.5's, with our own pseudopotentials. r²SCAN's are VASP's, from displaced supercells. Our scripts join the sums and work out α, the expansion, supercells' force constants and, outside ABINIT, the longest waves."}, "structure": {"cell": {"a": 4.572, "c": 14.198}, "sites": [["Ga", "6b", 0, 0, 0], ["B", "6a", 0, 0, 0.25], ["O", "18e", 0.301, 0, 0.25]], "relaxed_in": "r²SCAN", "starting_structure": "a measured one from the Crystallography Open Database"}, "values": {"zero-point_shift_of_the_gap_with_r²SCAN's_phonons_in_meV": -758, "shift_of_the_gap_at_300_K_from_the_static_crystal's_with_r²SCAN's_phonons_in_meV": -919, "change_of_the_gap_with_temperature_near_300_K_with_r²SCAN's_phonons_in_meV/K": -1.058, "change_of_the_gap_with_temperature_near_300_K_at_a_fixed_lattice_with_r²SCAN's_phonons_in_meV/K": -0.78, "zero-point_shift_of_the_gap_at_a_fixed_lattice_with_r²SCAN's_phonons_in_meV": -628, "shift_of_the_gap_at_300_K_at_a_fixed_lattice_with_r²SCAN's_phonons_in_meV": -745, "band_gap_at_300_K_with_r²SCAN's_phonons_in_eV": 4.12, "Fröhlich_coupling_α_of_the_more_strongly_coupled_carrier_with_r²SCAN's_phonons": 3.8}, "notes_on_the_results": {"notes": ["The gap with temperature, by the non-adiabatic theory of Allen, Heine and Cardona in VASP, with r²SCAN's electrons and harmonic phonons in the ground state's own cell. Between the ground state's band edges this calculation has a gap of 5.06 eV.", "At a fixed lattice, zero-point motion moves the valence edge (at Γ) by +391 meV and the conduction edge (at Γ) by −237, and so the gap by −628. At 300 K these are +461, −284 and −745 meV.", "For comparison, the long-range field of polar phonons alone would bind a hole by 306 meV (α = 3.8, with ⟨√m⟩² = 2.3 electron masses), and an electron by 160 meV (α = 2, with ⟨√m⟩² = 0.63 electron masses). That is Fröhlich's αħω, with ε∞ = 3.5, ε₀ = 9.6 and a mean polar phonon of 81 meV. The Born charges and ε∞ are by perturbation theory in our DFT code, with r²SCAN.", "The phonons' mean energy is 70 meV. The atoms' root mean square displacements along one axis at 0 and 300 K are, in pm: B 4.9 and 6.1; O 4.9 and 6.4; Ga 3.5 and 5.6.", "The thermal expansion is by the quasi-harmonic approximation to first order, in the learned potential PET-OMAD, on a structure that the potential relaxed and DFT didn't. Put on the ground state's own cell, it changes the volume by +0.99% at 0 K and +1.34% at 300 K, by which temperature it has changed a by +0.33% and c by +0.68%. In r²SCAN that moves the gap by −131 and −175 meV, with a slope of −0.278 meV/K near 300 K. A second learned potential, PET-MAD, gives its own expansion, likewise of a structure that it relaxed, by which the gap in r²SCAN moves by −119 and −158 meV, with a slope of −0.250 meV/K. Such potentials' expansions are typically 10 to 20% off measurement, and they often err on which axis expands more.", "In all, the gap lies −758 meV from the static crystal's at 0 K, and −919 meV at 300 K. Near 300 K it changes by −1.058 meV/K: −0.780 by vibrations and −0.278 by expansion. With r²SCAN's static gap of 5.03 eV, that leaves 4.12 eV at 300 K.", "The phonons were calculated in one supercell, of 80 atoms and with one wave vector for its electrons, and interpolated to a mesh of 18×18×18, with a correction for longer polar waves. Halving that mesh moves the shifts at 0 and 300 K by 15 and 10 meV, and the slope by 0.04 meV/K. Another valley lies close to the valence edge, and may shift differently. The sum's broadening, of 20 meV, makes the polar phonons' part of the slope a tenth or two too steep."], "on_the_method": {"caveats": ["A second learned potential, PET-MAD, gives its own expansion, likewise of a structure that it relaxed, by which the gap in r²SCAN moves by −119 and −158 meV, with a slope of −0.250 meV/K. Such potentials' expansions are typically 10 to 20% off measurement, and they often err on which axis expands more."]}}, "run_times": {"this_calculation": ["Our DFT code, r²SCAN single point, 8 runs (10 atoms): from 4 s (100 k-points) to 5 s (448 k-points) on 4 vCPUs (AMD EPYC), summing to 39 s.", "Our DFT code, r²SCAN DFPT permittivity and Born charges with their ground state (10 atoms, 100 k-points, further k-points of its own for the field's response): 16 s on 4 vCPUs (AMD EPYC).", "The learned potential PET-OMAD, relaxation, and quasi-harmonic phonons in supercells (10-atom unit cell): 48 s on 4 vCPUs (Intel Xeon).", "Our DFT code, r²SCAN single point with band energies, 9 runs (10 atoms, 100 k-points): from 3 s (bands at 11 k-points) to 5 s (bands at 28 k-points) on 4 vCPUs (AMD EPYC), summing to 41 s.", "The learned potential PET-MAD, relaxation, and quasi-harmonic phonons in supercells (10-atom unit cell): 66 s on 4 vCPUs (Intel Xeon)."]}}